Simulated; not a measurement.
{"formula": "La5Cu2In", "space_group": "I4/mcm", "property": "relaxed structure and formation energy", "method": {"name": "r²SCAN", "program": "dft", "known_error": "On alloys and other crystals with few anions or none in our tests, it missed measured formation enthalpies by 0.05 eV per atom and volumes by 1.5% on average. Its competing phases and elements may have used any of our builds. Put on one zero, their energies agreed within 0.13 meV per atom in nine of ten, but about one magnetic run in fifty ended in another state."}, "notes": ["A learned potential took the relaxation's first steps, and DFT finished it. No distortion of lower symmetry was looked for, except any that an order of spins or orbitals brings, so the crystal may be unstable against one.", "The hull is built from a list of measured and predicted phases of these elements, in the same method. Most of those were relaxed by a learned potential and then loosely by DFT, which in a few left the potential's cell as it was.", "In our tests the cohesive energies of 22 transition metals missed by 0.4 eV per atom on average, and a compound carries its elements' errors in proportion.", "The states at the Fermi level are averaged over about 0.1 eV.", "A label such as La1 counts that element's sites, in the structure's order.", "The formation energy is relative to double hcp La, fcc Cu and tetragonal In.", "Our list of phases has no other structure of this formula, so none was compared."], "caution": "Some of these results are doubtful; see the notes after them.", "structure": {"cell": {"a": 8.349, "c": 13.588}, "sites": [["La", "4c", 0, 0, 0], ["La", "16l", 0.1559, 0.6559, 0.1424], ["Cu", "8h", 0.3745, 0.8745, 0], ["In", "4a", 0, 0, 0.25]], "relaxed_in": "r²SCAN", "before_relaxation": {"source": "a calculated one from the Alexandria database", "space_group": "I4/mcm", "cell": {"a": 8.364, "c": 13.525}, "sites": [["La", "4c", 0, 0, 0], ["La", "16l", 0.1558, 0.6558, 0.1428], ["Cu", "8h", 0.373, 0.873, 0], ["In", "4a", 0, 0, 0.25]]}}, "values": {"formation_energy_eV_per_atom": -0.244, "energy_above_hull_meV_per_atom": 33, "cohesive_energy_eV_per_atom": 3.97, "band_gap_eV": 0.0, "states_at_fermi_level_per_eV_per_atom": 1.05, "unenhanced_sommerfeld_coefficient_mJ_per_K2_per_mol_of_atoms": 2.47, "density_g_per_cm3": 6.57, "volume_Å3_per_atom": 29.6, "magnetic_order": "ferromagnetic", "kind_of_order_is_decided_in_this_method": false, "net_moment_μB_per_formula_unit": 0.76, "dimensions_of_bonding": 3, "is_polar": false, "nearest_neighbours_Å": {"Cu–Cu": 2.96, "La–Cu": 3.06, "La–In": 3.4}, "neighbours": {"La1": "4 Cu at 3.30 Å, 2 In at 3.40 Å and 8 La at 3.70 Å", "La2": "3 Cu (2 at 3.06 and 1 at 3.23 Å), 2 In at 3.48 Å and 7 La at 3.67 to 3.91 Å", "Cu": "1 Cu at 2.96 Å and 8 La (4 at 3.06, 2 at 3.23 and 2 at 3.30 Å)", "In": "10 La (2 at 3.40 and 8 at 3.48 Å)"}, "lowest_mixture_of_other_formulas": [{"formula": "LaCu", "space_group": "Pnma", "share_of_atoms": 0.5, "formation_energy_eV_per_atom": -0.162, "structure_is_from": "the Materials Project"}, {"formula": "La3In", "space_group": "P6_3/mmc", "share_of_atoms": 0.5, "formation_energy_eV_per_atom": -0.392, "structure_is_by_analogy": true}], "energy_above_that_mixture_meV_per_atom": 33}, "notes_on_the_results": {"notes": ["The La₃In in the mixture lies 6 meV per atom below a measured form, which is in space group Pm-3m (COD 1538828).", "The magnetic order is undecided, since a rougher run with opposed spins, which are slight within the atomic spheres, ended near or below parallel spins and wasn't followed up. DFT often gives a metal weak moments that the real one lacks, so this one's may not be real."]}, "run_times": {"relaxation_and_ground_state": ["The learned potential PET-MAD, first guess at the structure, which DFT may not use (16 atoms): 9 s on 4 vCPUs (AMD EPYC).", "r²SCAN single point, 3 runs (16 atoms): from 25 s (5×5×5 k-mesh, light settings) to 63 s (3×3×3 k-mesh, spin-polarised) on 4 vCPUs (Intel Xeon), summing to 2.4 min.", "r²SCAN single point, 7 runs (16 atoms, spin-polarised): from 12 s to 84 s (both of those: 5×5×5 k-mesh, light settings) on 16 vCPUs, summing to 6.0 min.", "r²SCAN relaxation (16 atoms, 5×5×5 k-mesh, spin-polarised, 6 steps): 64 s on 16 vCPUs (Intel Xeon).", "r²SCAN single point with band energies (16 atoms, 200 k-points, bands at 61 k-points, spin-polarised): 63 s on 16 vCPUs (AMD EPYC).", "Together these used 2.3 vCPU-hours."]}}